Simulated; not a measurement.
{"material": "amorphous Si₃₇Te₆₃", "nominal_atomic_percent": {"Si": 37.0, "Te": 63.0}, "how_its_cells_were_made": "A learned potential (a NEP) cooled 6 melts of about 100 atoms (starting temperature 1200 K) at 0.7 K/ps, under 0.3 GPa, and another, PET-MAD, annealed them. VASP, in r²SCAN+rVV10 without spin, then relaxed each glass's atoms and volume at 0 K. The melts were cooled under a load, which was chosen to bring six trial glasses near their measured densities. So fast a quench leaves more disorder than a real glass has, and the composition may really crystallise or unmix.", "cell": "Number 2 of 6. One cell's values scatter about the glass's.", "atoms_in_the_cell": {"Si": 37, "Te": 63}, "structure": {"method": "A learned potential's quench, last relaxed in r²SCAN+rVV10 by our DFT code.", "cubic_cell_side_angstrom": 15.145, "positions_angstrom": {"Si": [[6.59, 13.98, 14.65], [3.84, 2.16, 7.0], [14.83, 4.16, 2.7], [11.84, 11.17, 12.01], [1.75, 7.94, 13.65], [6.9, 15.12, 7.37], [3.23, 3.0, 1.41], [14.98, 13.74, 12.29], [9.1, 12.69, 11.76], [4.26, 2.29, 3.37], [9.71, 8.78, 7.34], [6.18, 0.79, 0.73], [15.12, 11.74, 4.0], [3.63, 7.69, 12.21], [13.35, 14.63, 10.83], [9.04, 9.18, 9.63], [3.42, 10.6, 3.27], [12.29, 12.92, 3.02], [13.61, 4.28, 13.44], [9.05, 14.03, 4.37], [1.67, 14.31, 8.89], [10.96, 6.78, 7.34], [4.15, 5.62, 8.96], [10.51, 5.23, 14.28], [1.59, 5.98, 14.97], [9.18, 14.7, 2.08], [7.75, 5.51, 9.31], [4.25, 10.69, 14.76], [4.67, 4.16, 10.74], [9.3, 7.27, 3.64], [13.29, 4.65, 5.45], [12.65, 3.55, 11.46], [12.89, 9.56, 8.6], [11.39, 6.0, 5.22], [3.46, 0.78, 8.9], [13.47, 6.56, 13.93], [1.63, 10.66, 7.48]], "Te": [[5.28, 9.54, 12.76], [0.8, 2.23, 1.59], [7.84, 11.42, 9.93], [3.41, 5.51, 1.6], [11.45, 8.93, 10.71], [2.1, 13.15, 6.71], [9.33, 4.84, 4.29], [4.22, 13.18, 14.27], [11.63, 14.77, 1.44], [14.56, 6.43, 1.14], [7.8, 7.43, 11.0], [7.05, 3.39, 10.52], [10.29, 0.68, 5.69], [14.75, 8.01, 12.31], [6.31, 2.24, 6.45], [5.41, 14.31, 9.23], [11.34, 12.96, 10.25], [7.06, 13.2, 5.7], [8.03, 8.74, 5.39], [13.75, 11.81, 13.45], [13.87, 13.78, 4.79], [0.98, 4.09, 13.34], [15.11, 9.86, 5.64], [7.94, 12.67, 1.16], [9.29, 0.3, 8.23], [9.92, 4.68, 8.32], [11.77, 7.87, 3.59], [0.27, 0.28, 13.94], [11.69, 1.22, 11.59], [4.61, 5.47, 12.92], [14.45, 3.98, 9.76], [14.76, 10.86, 9.52], [3.08, 2.19, 10.96], [4.01, 10.29, 5.74], [2.11, 12.69, 2.93], [2.67, 4.38, 7.34], [11.34, 10.66, 6.96], [13.44, 2.99, 7.36], [10.51, 4.92, 11.73], [5.44, 10.23, 1.79], [13.38, 7.16, 8.01], [11.3, 7.62, 14.61], [9.86, 11.17, 13.59], [14.4, 15.07, 8.61], [12.0, 3.4, 0.06], [12.83, 2.95, 3.61], [0.35, 5.6, 4.65], [8.21, 5.19, 0.25], [8.04, 7.65, 1.43], [2.13, 8.5, 2.79], [2.42, 1.55, 5.01], [10.18, 11.81, 3.87], [13.63, 11.01, 2.06], [3.67, 7.61, 5.02], [1.93, 12.95, 11.0], [4.52, 2.12, 14.56], [2.95, 7.71, 9.76], [7.9, 14.74, 12.54], [6.14, 6.14, 7.5], [8.45, 1.81, 1.23], [1.77, 10.15, 14.94], [5.23, 0.01, 2.9], [5.62, 4.29, 3.76]]}}, "density": {"method": "The volume that VASP's r²SCAN+rVV10 gave after the learned potential's quench.", "known_error": "It was about 4% under the measured density in 32 chalcogenide glasses and films.", "g_per_cm3": 4.34}, "thermal_conductivity": {"method": "Calculated by the harmonic theory of Allen and Feldman, in r²SCAN+rVV10 without spin, by our plane-wave PAW DFT code. That relaxed the cell's atoms again at its volume, to 0.003 eV/Å, and found its force constants by perturbation theory, at 300 eV and Γ. They were interpolated to 4×4×4 wavevectors, with the long-ranged forces of the Born charges. A mode's diffusivity sums its couplings to the others by the heat flux, and we gave that sum's delta function a Gaussian's standard deviation of 0.35 meV, which is four spacings of the lower half of the modes. The modes have Bose–Einstein statistics, and the structure is frozen at every temperature. Anharmonicity, the long free paths of sound waves, any electrons' heat and a film's interfaces are left out.", "known_error": "It usually reads low, and it failed its check on changes. For about 35 chalcogenide glasses and films at room temperature, it gave a median of about 0.75 of the measured value, and 0.6 to 1.15 for eight in ten. Most bulk selenides read about 0.7, as did Ge₂Sb₂Te₅, the best-measured film, while one laboratory's films and two Te-rich glasses mostly read high. It followed the changes among bulk Ge–Ga–Se glasses, but among like tellurides it did worse than assuming none. Other temperatures are unchecked, and many such glasses soften or crystallise below 600 K.", "at_300_k_w_per_m_k": 0.123, "along_x_y_and_z_at_300_k_w_per_m_k": [0.123, 0.115, 0.131], "by_temperature_w_per_m_k": {"100 K": 0.109, "150 K": 0.116, "200 K": 0.12, "250 K": 0.122, "300 K": 0.123, "400 K": 0.125, "500 K": 0.125, "600 K": 0.126}}, "dielectric_response": {"method": "Perturbation theory in r²SCAN+rVV10 by our DFT code, on one shifted k-point, with the ions' part from the harmonic modes at Γ. One soft mode can dominate that part in a cell.", "known_error": "These weren't checked against measurements, and defect levels in a quenched cell's gap can inflate them. In 99 chalcogenide cells the electronic constant was a median 6% above that of a method in VASP, and the static one 9%. In this cell, the program warned that the k-points may be too few for this response.", "electronic_dielectric_constant": 9.47, "static_dielectric_constant": 12.3, "mean_born_charges_e": {"Si": 1.58, "Te": -0.93}}, "run_times": ["r²SCAN+rVV10 relaxation, perturbation theory with a field and Allen–Feldman sums in our DFT code (100 atoms): 974 s on 16 vCPUs (AMD EPYC)."]}